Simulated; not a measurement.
{"formula": "Zr2MnRh", "space_group": "Fm-3m", "property": "optical response and colour of a metal", "method": {"name": "r²SCAN", "program": "dft", "known_error": "In our tests on 21 metals, its reflectance near 633 nm missed the measured one by 4 percentage points in the median, but by 19 to 28 in copper, TiN and AuAl₂, and in an earlier test by 38 in VN."}, "notes": ["The spectrum is that of independent particles, without local fields or spin–orbit coupling. The free electrons' damping isn't calculated, but taken as 0.1 eV. The transitions between bands are smeared by 0.1 eV, and their lifetimes, which would smooth peaks and dips, are left out.", "A reflectance is a flat surface's at normal incidence, and the colour is that of its mirror reflection in daylight. They and ε are means over polarisations. The film is free-standing and has that mean ε, and the sunlight is AM1.5G. The sphere is far smaller than the wavelength, and a value for a range is a mean over photon energy. The dip is the lowest clear local minimum from 390 to 750 nm, and its place is only rough.", "These are the figures of the magnetic order that is given, and can change much with that order. The plasma energy and colour can be far off if the moments are false.", "The lowest plasmon is taken as the first energy at which ε₁ rises through zero with an ε₂ under 2, or under 5 if that zero is sharp. The strongest peak of energy loss can lie far higher. Over 8 eV ε₁ often grazes zero, so the plasmon can be many eV wide, and another zero could have counted. Its energy hasn't been tested against measurement.", "The remaining notes are on the crystal's structure and ground state.", "r²SCAN can give a metal moments that are too large, or that the real one lacks, and can choose the wrong order."], "structure": {"cell": {"a": 6.598}, "sites": [["Zr", "8c", 0.25, 0.25, 0.25], ["Mn", "4a", 0, 0, 0], ["Rh", "4b", 0.5, 0.5, 0.5]], "relaxed_in": "r²SCAN", "starting_structure": "a calculated one from the Alexandria database"}, "values": {"unscreened_plasma_energy_of_free_electrons_eV": 5.34, "lowest_plasmon_eV": 12.61, "interband_onset_eV": null, "reflectance_percent": {"450 nm": 46, "550 nm": 51, "633 nm": 63, "650 nm": 64}, "permittivity_at_633_nm": {"ε1": -8.5, "ε2": 16}, "dip_in_reflectance": {"wavelength_nm": 410, "reflectance_percent": 40}, "interband_ε2": {"0.5 eV": 63, "0.75 eV": 37, "1 eV": 31, "1.25 eV": 29, "1.5 eV": 26, "2 eV": 15, "3 eV": 10, "5 eV": 12}, "plasmonic_quality_−ε1/ε2_at_633_nm": 0.52, "colour_CIELAB": {"L*": 78, "a*": 4, "b*": 8, "C*": 9}, "sunlight_absorbed_by_an_opaque_piece_percent": 38, "daylight_through_a_10_nm_film_percent": 31, "absorption_of_a_small_sphere_in_water_um2_per_um3": {"400 to 700 nm": 19, "700 to 1350 nm": 4.8}, "mean_interband_ε2_from_800_to_2500_nm": 34}, "ground_state": {"method": "r²SCAN", "program": "dft", "energy_above_hull_meV_per_atom": 132, "magnetic_order": "ferromagnetic"}, "notes_on_the_results": {"notes": ["The mean ε₁ first rises through zero at 2.89 eV, but with an ε₂ of 10 that is too damped to count as a plasmon. The lowest zero that is sharp, or has little loss, is the plasmon at 12.61 eV.", "Up to 8 eV, the mean ε₂ of the transitions between bands has a local peak of 16 at 4.1 eV. It is already over 1 at 0.3 eV, the lowest energy that is looked at, so no onset is given. A clear window, in which it stays under 1 just above the plasmon, is looked for only where the plasmon lies under 5 eV.", "The absorption of a small sphere of it in water has no strong, clear peak between 0.5 and 5 eV, but rises to 44 μm² per μm³ by 5 eV. The sphere's plasmon needs ε₁ near −3.5 and a small ε₂."]}, "run_times": {"this_property": ["r²SCAN single point with independent-particle optics (4 atoms, 14×14×14 k-mesh, 72 bands, k·p interpolation between the k-points, spin-polarised): 1.9 min on 4 vCPUs (Intel Xeon)."]}}